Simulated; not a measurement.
{"formula": "BaCo2SbF8", "space_group": "P-1", "property": "orbital make-up of the electronic states", "method": {"name": "r²SCAN+U (U = 2.3 eV on Co), with Löwdin's projections of the states", "program": "our DFT code", "known_error": "In our tests on eleven compounds of Cr to Ni, VASP's U, which acts on other orbitals than our DFT code's, gave the d states 1 to 9 points more of the valence edge, in one made the lowest empty state another band's, and moved the d states' centre up by up to 0.4 eV and the anion's p down by up to 0.6 in the five where those were compared, while another choice of orbitals often changes a share by 10 to 60% of itself."}, "notes": ["Our DFT code projects the states on free atoms' orbitals, made orthogonal by Löwdin's method, and our own script averages over energy, so counts and shares are approximate.", "A shell's centre is the mean energy of the middle 80% of its filled states, over all its element's atoms, and its marks are the means around their 10% and 90% points. Its count includes its share of the bonds, so a formally empty shell has one too.", "What a shell has below the lowest energy that is counted, as in the 2s bands of N, O and F, is left out, so its count can be short.", "Energies are from the Fermi level, and states are counted down to −12 eV, or −17 for Ba 5p and Sb 5s. A shell may have gaps between its marks, so its centre is a mean and needn't be a level. Weight in a distant band can pull a mark far out, and the centre too.", "The U lowers the filled states of the shell that it acts on and raises the empty ones, so these figures depend on its size.", "Densities of states are of both spins, and are converged to about 5%, except beside narrow peaks and in dips. Those at the Fermi level are averaged over about 0.1 eV, so beside a steep edge they take in its tail.", "The rest of the states lies in shells that aren't named, such as most elements' outer s, or in no orbital, as between the atoms. Most metals' empty p shells aren't projected on, so their neighbours' counts and shares take in part of that weight.", "The empty d shell of Ba is projected on for the shares, and not for the counts.", "The d shell of Ba is wide enough to take in part of the neighbours' states, so its weight at the Fermi level can be too high.", "These states are calculated without spin–orbit coupling, which would split Ba 5p and Sb 5p.", "The remaining notes are on the crystal's structure and ground state.", "r²SCAN+U can choose the wrong magnetic order, or give one to a crystal that really has none."], "caution": "The crystal's structure or ground state is in some doubt; see the notes after the results.", "values": {"filled_shells": {"Ba 5p": {"electrons_per_atom": 5.9, "centre_eV": -13.76, "lower_mark_eV": -13.9, "upper_mark_eV": -12.3}, "Co 3d": {"electrons_per_atom": 7.5, "centre_eV": -3.46, "lower_mark_eV": -6.4, "upper_mark_eV": -1.7}, "Sb 5s": {"electrons_per_atom": 1.9, "centre_eV": -9.37, "lower_mark_eV": -12.4, "upper_mark_eV": -4.0}, "Sb 5p": {"electrons_per_atom": 1.0, "centre_eV": -8.74, "lower_mark_eV": -9.3, "upper_mark_eV": -4.9}, "F 2p": {"electrons_per_atom": 5.6, "centre_eV": -7.15, "lower_mark_eV": -8.7, "upper_mark_eV": -5.4}}, "states_at_the_fermi_level_per_eV_per_atom": 0.69, "mean_states_per_eV_per_atom_in_ranges_from_the_fermi_level": {"−1.5 to 0 eV": 0.054, "−0.3 to 0 eV": 0.27, "0 to 0.3 eV": 0.32, "0 to 1.5 eV": 0.22}, "shares_at_the_fermi_level_percent": {"Co 3d": 90, "Sb 5p": 4, "F 2p": 3, "the rest": 3}, "states_at_the_fermi_level_per_eV_per_atom_of_its_element": {"Ba 5d": 0.034, "Co 3d": 3.72, "Sb 5s": 0.004, "Sb 5p": 0.3, "F 2p": 0.028}}, "structure": {"cell": {"a": 4.308, "b": 5.279, "c": 8.239, "alpha": 95.67, "beta": 91.18, "gamma": 94.92}, "sites": [["Ba", "1a", 0, 0, 0], ["Co", "2i", 0.4818, 0.534, 0.7033], ["Sb", "1b", 0, 0, 0.5], ["F", "2i", 0.0897, 0.2598, 0.3078], ["F", "2i", 0.134, 0.25, 0.7296], ["F", "2i", 0.4064, 0.7393, 0.4912], ["F", "2i", 0.4575, 0.736, 0.92]], "relaxed_in": "r²SCAN+U (U = 2.3 eV on Co)", "starting_structure": "a calculated one from the Alexandria database"}, "ground_state": {"method": "r²SCAN+U", "program": "our DFT code", "energy_above_hull_meV_per_atom": 307, "magnetic_order": "ferromagnetic", "kind_of_order_is_decided_in_this_method": false}, "notes_on_the_results": {"notes": ["Within 1.5 eV of the Fermi level the density of states, per eV and atom and averaged over about 0.1 eV, is highest (0.69) at the Fermi level. It stays above half of that from −0.13 to +0.13 eV. Unaveraged, it is under 0.002, as in a gap or a very light band, from about −2.07 to −0.12 eV.", "The remaining notes are on the crystal's structure and ground state.", "Started from a learned potential's guess instead, DFT relaxes the crystal into another form, with space group P-1 and 16.24 Å³ per atom, which is 61 meV per atom lower, and which the energy above the hull doesn't count.", "The magnetic order is undecided, since the lowest states are too close to rank with confidence.", "The electrons with a U may settle in several states, and this is the lowest that a search found in this cell.", "The ground state's Fermi level lies about 0.1 eV above a gap of about 2.0 eV, with 1 electron between them for every 12 atoms.", "The crystal comes out as a metal with its U, which suits insulators: a U favours moments, and an order of charges or orbitals that would open a gap can be missed."]}, "run_times": {"this_property": ["Our DFT code, r²SCAN+U single point with density of states, 2 runs (12 atoms, 280 k-points, 1,560-point k-mesh for the density of states, spin-polarised): 2.9 to 3.0 min each on 16 vCPUs (AMD EPYC).", "Of these, the runs added for the analysis of the shells (methods run: r²SCAN+U) used 47 vCPU-minutes.", "Of these, the runs added for the analysis of the Fermi level (methods run: r²SCAN+U) used 46 vCPU-minutes.", "A calculation may also rest on runs that weren't added for it."]}}